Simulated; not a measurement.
{"formula": "Rb3Mn2Br4Cl3", "space_group": "Immm", "property": "magnetic ground state among collinear orders", "method": {"name": "r²SCAN+U+rVV10 (U = 1.7 eV on Mn)", "program": "dft", "known_error": "On oxides and halides with a U in our tests, it told rightly whether a magnet has a net moment or is an antiferromagnet in 158 of 184, missed measured ordered moments by 0.3 μB on average, and gave an order to 10 of 11 that really have none. Its competing phases and elements may have used any of our builds. Put on one zero, their energies agreed within 0.13 meV per atom in nine of ten, but about one magnetic run in fifty ended in another state."}, "notes": ["The moments are spins alone, and a site's is that within a sphere whose radius is about 0.4 of its atom's shortest bond.", "In our tests on five chlorides and bromides, the gap in r²SCAN with a U was up to 1.5 eV too narrow."], "caution": "Some of these results are doubtful; see the notes after them.", "values": {"magnetic_order": "antiferromagnetic", "kind_of_order_is_decided_in_this_method": true, "net_moment_μB_per_formula_unit": 0.0, "site_moments_μB": {"Mn": [4.45, -4.45]}, "list_of_orders": [{"order": "the ground state's order (spins opposed in all of the Mn–Mn pairs at 5.04 Å, all at 5.12 Å and all at 5.32 Å)", "energy_meV_per_magnetic_atom": -34}, {"order": "spins opposed in all of the Mn–Mn pairs at 5.04 Å, none at 5.12 Å and all at 5.32 Å", "energy_meV_per_magnetic_atom": -30}, {"order": "spins opposed in none of the Mn–Mn pairs at 5.04 Å, all at 5.12 Å and all at 5.32 Å", "energy_meV_per_magnetic_atom": -23}, {"order": "spins opposed in all of the Mn–Mn pairs at 5.04 Å, all at 5.12 Å and none at 5.32 Å", "energy_meV_per_magnetic_atom": -21}, {"order": "parallel spins", "energy_meV_per_magnetic_atom": 0}]}, "structure": {"cell": {"a": 5.041, "b": 5.319, "c": 26.889}, "sites": [["Rb", "2a", 0, 0, 0], ["Rb", "4i", 0, 0, 0.1796], ["Mn", "4i", 0, 0, 0.4048], ["Br", "4i", 0, 0, 0.3058], ["Br", "4j", 0.5, 0, 0.0912], ["Cl", "2c", 0.5, 0.5, 0], ["Cl", "4j", 0.5, 0, 0.4069]], "relaxed_in": "r²SCAN+U+rVV10 (U = 1.7 eV on Mn)", "starting_structure": "a calculated one from the Alexandria database"}, "ground_state": {"method": "r²SCAN+U+rVV10", "program": "dft", "energy_above_hull_meV_per_atom": 10}, "notes_on_the_results": {"notes": ["By their coarse meshes of k-points, the list's energies can be several meV off.", "Spins are opposed in all of the Mn–Mn pairs at 5.04 Å and in all at 5.12 Å. The pairs that Br or Cl bridges at over 140° are Mn–Cl–Mn at 5.04 Å (177°) and 5.12 Å (180°), all opposed; and Mn–Br–Mn at 5.32 Å (175°), all opposed.", "This is the lowest state found from ten collinear starts. The list's distances and energies, per Mn, are from rougher runs with fewer k-points, on the structure relaxed from parallel spins. With the full k-points, and relaxed only where that promised a gain, this state lies 34 meV per Mn below parallel spins. Relaxing this order promised next to no gain, so its structure is the one to which the parallel start relaxed. The list leaves out further states, from −17.7 up."]}}